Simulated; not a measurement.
{"formula": "Tl3Tm2SbS6", "space_group": "C2/m", "property": "effective masses", "method": {"name": "r²SCAN+rVV10 without spin–orbit coupling or phonons, as the bare bands' conductivity masses, averaged over each edge's carriers at 300 K", "program": "Our DFT code and BoltzTraP2 26.3.1", "known_error": "We have no test with 4f electrons in the core, and in our tests against HSE06 with spin–orbit coupling, r²SCAN's mean masses were 8% off for the electrons of 12 semiconductors and 13% off for the holes of nine, which were mostly too light."}, "notes": ["A carrier's mass is the harmonic mean over directions.", "The distance to the next band is the least at one k-point, among the states within 0.1 eV of the edge.", "Spin–orbit coupling on its heavy atoms can change the masses markedly.", "Real 4f levels, which are left out, can lie within the gap, and then take the place of a band edge.", "Coordinates of k are in the reciprocal axes of the conventional cell.", "The remaining notes are on the crystal's structure and ground state.", "Tm is calculated as trivalent, with its 4f electrons held in the core, so their moment and levels are left out. Its PAW file is pslibrary's, regenerated with an added f projector that was set by agreement with VASP.", "Tm's empty 4f level may really lie below the conduction band, and narrow the gap.", "Without spin–orbit coupling, a narrow gap in r²SCAN+rVV10 of a compound of Sb, Te, Hg or Tl can be too wide as well as too narrow.", "With spin–orbit coupling a gap in r²SCAN+rVV10 is usually too narrow, so it needn't be nearer the real one than the gap without.", "The ground state's values with spin–orbit coupling are our DFT code's without it, plus the changes that VASP finds in r²SCAN, since our DFT code can't add it with our PAW files that hold 4f electrons in the core."], "caution": "The crystal's structure or ground state is in some doubt; see the notes after the results.", "structure": {"cell": {"a": 6.851, "b": 11.872, "c": 7.759, "beta": 107.12}, "sites": [["Tl", "2a", 0, 0, 0], ["Tl", "4g", 0, 0.3335, 0], ["Tm", "4h", 0, 0.1666, 0.5], ["Sb", "2d", 0, 0.5, 0.5], ["S", "4i", 0.228, 0, 0.6987], ["S", "8j", 0.2353, 0.3309, 0.6985]], "relaxed_in": "r²SCAN+rVV10", "starting_structure": "a calculated one from the Alexandria database"}, "values": {"electron_mass_mₑ": 0.27, "electron_masses_by_direction_mₑ": {"at 6° from [10−1]": 0.17, "along [101]": 0.38, "along b": 0.4}, "electron_density_of_states_mass_mₑ": 0.39, "effective_density_of_conduction_states_at_300_K_per_cm3": 6.2e+18, "conduction_bottom_at": "zone-boundary point k = (0, 1, 0)", "distance_to_the_next_conduction_band_eV": 1.08, "hole_mass_mₑ": 0.51, "hole_masses_by_direction_mₑ": {"at 6° from the normal to the ab plane": 0.34, "across that direction": 0.67}, "hole_density_of_states_mass_mₑ": 0.52, "effective_density_of_valence_states_at_300_K_per_cm3": 9.4e+18, "valence_top_at": "zone-boundary point k = (0, 0, 0.5)", "distance_to_the_next_valence_band_eV": 0.54}, "ground_state": {"method": "r²SCAN+rVV10", "program": "our DFT code", "energy_above_hull_meV_per_atom": 11, "magnetic_order_without_4f_moments": "none"}, "notes_on_the_results": {"notes": ["The remaining notes are on the crystal's structure and ground state.", "The ground state's band edges weren't searched for again with spin–orbit coupling, so its gap with that may be too wide."]}, "run_times": {"this_property": ["Our DFT code, r²SCAN+rVV10 single point with band energies, 6 runs (12 atoms, 40 k-points): from 15 s (bands at 121 k-points) to 18 s (bands at 258 k-points) on 16 vCPUs (Intel Xeon), summing to 1.7 min.", "BoltzTraP2, band interpolation and Boltzmann transport (12 atoms, 3 bands, 680 irreducible k-points): 31 s on 4 vCPUs (AMD EPYC).", "Together these used 29 vCPU-minutes."]}}